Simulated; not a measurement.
{"formula": "PdPt3In4", "space_group": "R3", "property": "Bader charges", "method": {"name": "r²SCAN, with Bader's analysis of the density", "program": "our DFT code", "known_error": "In our tests on over 100 crystals, our DFT code's and VASP's mean charges of an element differed by 0.01 e in the median, and by about 0.3 e at most, in perchlorates, where our DFT code's match a calculation with all the electrons."}, "notes": ["Sites are numbered by element in the order of the structure's list, and are given only where an element's atoms differ by 0.05 e or more.", "A Bader charge is not an oxidation state: in a salt it's usually smaller, and in an alloy it also counts how the atoms share the space.", "Our own script averages the atoms' charges, and gives any maximum of the density on a bond between two like atoms of a non-metal or metalloid to those atoms.", "Electrons between the atoms, as in an electride, count as an atom's unless the density has a maximum there.", "The values leave out spin–orbit coupling."], "structure": {"cell": {"a": 7.4, "c": 9.077}, "sites": [["Pd", "3a", 0, 0, 0], ["Pt", "9b", 0.0327, 0.7622, 0.4676], ["In", "3a", 0, 0, 0.6917], ["In", "9b", 0.1036, 0.3944, 0.9048]], "relaxed_in": "r²SCAN", "starting_structure": "a calculated one from the Open Quantum Materials Database"}, "values": {"mean_charges_e": {"Pd": -0.47, "Pt": -0.89, "In": 0.79}, "charges_of_unlike_sites_e": {"In1": 0.83, "In2": 0.77}, "mean_basin_volumes_Å3": {"Pd": 18.1, "Pt": 21.1, "In": 15.5}}, "ground_state": {"method": "r²SCAN", "program": "our DFT code", "energy_above_hull_meV_per_atom": 67, "magnetic_order": "none"}, "run_times": {"this_property": ["Our DFT code, r²SCAN single point with Bader charges (8 atoms, 686 k-points): 53 s on 4 vCPUs (AMD EPYC)."]}}